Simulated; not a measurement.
{"formula": "Mn2NbV3(PO4)6", "space_group": "P1", "property": "electric field gradients and quadrupole couplings", "method": {"name": "r²SCAN+U (U = 1.7 eV on Mn and 1 eV on V)", "program": "dft", "known_error": "In our tests on 74 crystals, none a known magnet or with a U, 83 quadrupole couplings lay typically 10% from the measured ones, but small ones can be far off, and in four salts with nearly degenerate d orbitals Fe's Mössbauer splittings were mostly 1.6 to 3 times too large."}, "notes": ["The gradients are for atoms at rest. Vzz is the tensor's principal value of largest size. A coupling is the size of eQVzz/h, for the isotope's tabulated quadrupole moment Q (Stone, IAEA, INDC(NDS)-0833, 2021). A site's number counts its element's sites in the structure's order.", "The gradients are those of the magnetic state, whose order, uneven filling of the orbitals or slight distortion can give a site a gradient or an asymmetry that the structure's symmetry forbids. Where it makes a site's atoms differ, the largest is given. An NQR line leaves out the hyperfine field of that order, which would split it.", "The remaining notes are on the crystal's structure and ground state.", "In our tests on oxides, the gap in r²SCAN with a U missed measured ones by 0.5 eV on average, and was about as often too wide as too narrow.", "r²SCAN+U can choose the wrong magnetic order, or give one to a crystal that really has none.", "With a U, an order of the d orbitals can distort a crystal far more than it really does."], "caution": "Some of these results are doubtful; see the notes after them.", "structure": {"cell": {"a": 8.579, "b": 8.595, "c": 8.612, "alpha": 119.6, "beta": 90.27, "gamma": 119.86}, "sites": [["Mn", "1a", 0, 0, 0], ["Mn", "1a", 0.4971, 0.0063, 0.5045], ["Nb", "1a", 0.8531, 0.2975, 0.1502], ["V", "1a", 0.1392, 0.7205, 0.8632], ["V", "1a", 0.3531, 0.2908, 0.6462], ["V", "1a", 0.6396, 0.7273, 0.3638], ["P", "1a", 0.0398, 0.8099, 0.2591], ["P", "1a", 0.2512, 0.5102, 0.4677], ["P", "1a", 0.448, 0.2189, 0.9624], ["P", "1a", 0.5347, 0.7955, 0.0449], ["P", "1a", 0.7434, 0.513, 0.5526], ["P", "1a", 0.9562, 0.2188, 0.7533], ["O", "1a", 0.0552, 0.8374, 0.0962], ["O", "1a", 0.0863, 0.3383, 0.2684], ["O", "1a", 0.1139, 0.1947, 0.699], ["O", "1a", 0.1823, 0.6181, 0.6181], ["O", "1a", 0.2321, 0.97, 0.4172], ["O", "1a", 0.2573, 0.0341, 0.9413], ["O", "1a", 0.303, 0.3771, 0.4921], ["O", "1a", 0.3833, 0.8275, 0.0098], ["O", "1a", 0.4113, 0.6869, 0.4491], ["O", "1a", 0.4437, 0.1877, 0.7703], ["O", "1a", 0.4909, 0.4339, 0.1202], ["O", "1a", 0.5069, 0.5888, 0.8864], ["O", "1a", 0.554, 0.8297, 0.2398], ["O", "1a", 0.5835, 0.3247, 0.5565], ["O", "1a", 0.6122, 0.2002, 0.0111], ["O", "1a", 0.6859, 0.6316, 0.5122], ["O", "1a", 0.7352, 0.9882, 0.0734], ["O", "1a", 0.7618, 0.0444, 0.5948], ["O", "1a", 0.8109, 0.401, 0.3889], ["O", "1a", 0.883, 0.8283, 0.3225], ["O", "1a", 0.9078, 0.6823, 0.742], ["O", "1a", 0.9327, 0.1831, 0.9178], ["O", "1a", 0.9876, 0.5778, 0.19], ["O", "1a", 0.9973, 0.4402, 0.826]], "relaxed_in": "r²SCAN+U (U = 1.7 eV on Mn and 1 eV on V)", "starting_structure": "a calculated one from the Materials Project"}, "values": {"sites": {"Mn1": {"Vzz_1e21_V_per_m2": -3.37, "asymmetry": 0.34, "isotope": "55Mn", "quadrupole_coupling_size_MHz": 26.9, "highest_NQR_line_MHz": 7.9}, "Mn2": {"Vzz_1e21_V_per_m2": -3.57, "asymmetry": 0.26, "isotope": "55Mn", "quadrupole_coupling_size_MHz": 28.5, "highest_NQR_line_MHz": 8.43}, "Nb": {"Vzz_1e21_V_per_m2": 1.57, "asymmetry": 0.85, "Vzz_axis": "at 20° to its shortest bond (to O)", "isotope": "93Nb", "quadrupole_coupling_size_MHz": 12.1, "highest_NQR_line_MHz": 1.9}, "V1": {"Vzz_1e21_V_per_m2": -7.07, "asymmetry": 0.93, "isotope": "51V", "quadrupole_coupling_size_MHz": 8.89, "highest_NQR_line_MHz": 1.73}, "V2": {"Vzz_1e21_V_per_m2": -7.09, "asymmetry": 0.87, "isotope": "51V", "quadrupole_coupling_size_MHz": 8.91, "highest_NQR_line_MHz": 1.75}, "V3": {"Vzz_1e21_V_per_m2": -6.78, "asymmetry": 0.98, "isotope": "51V", "quadrupole_coupling_size_MHz": 8.52, "highest_NQR_line_MHz": 1.64}, "P1": {"Vzz_1e21_V_per_m2": 3.67, "asymmetry": 0.37}, "P2": {"Vzz_1e21_V_per_m2": 3.1, "asymmetry": 0.2}, "P3": {"Vzz_1e21_V_per_m2": 3.7, "asymmetry": 0.59}, "P4": {"Vzz_1e21_V_per_m2": 3.14, "asymmetry": 0.5}, "P5": {"Vzz_1e21_V_per_m2": 3.65, "asymmetry": 0.52}, "P6": {"Vzz_1e21_V_per_m2": 2.88, "asymmetry": 0.29}, "O1": {"Vzz_1e21_V_per_m2": 9.56, "asymmetry": 0.64, "isotope": "17O", "quadrupole_coupling_size_MHz": 5.92, "highest_NQR_line_MHz": 1.66}, "O2": {"Vzz_1e21_V_per_m2": 9.28, "asymmetry": 0.44, "isotope": "17O", "quadrupole_coupling_size_MHz": 5.74, "highest_NQR_line_MHz": 1.66}, "O3": {"Vzz_1e21_V_per_m2": 9.9, "asymmetry": 0.18, "isotope": "17O", "quadrupole_coupling_size_MHz": 6.13, "highest_NQR_line_MHz": 1.83}, "O4": {"Vzz_1e21_V_per_m2": 9.85, "asymmetry": 0.15, "isotope": "17O", "quadrupole_coupling_size_MHz": 6.09, "highest_NQR_line_MHz": 1.82}, "O5": {"Vzz_1e21_V_per_m2": 9.45, "asymmetry": 0.65, "isotope": "17O", "quadrupole_coupling_size_MHz": 5.85, "highest_NQR_line_MHz": 1.64}, "O6": {"Vzz_1e21_V_per_m2": 9.45, "asymmetry": 0.63, "isotope": "17O", "quadrupole_coupling_size_MHz": 5.85, "highest_NQR_line_MHz": 1.65}, "O7": {"Vzz_1e21_V_per_m2": 9.78, "asymmetry": 0.07, "isotope": "17O", "quadrupole_coupling_size_MHz": 6.05, "highest_NQR_line_MHz": 1.81}, "O8": {"Vzz_1e21_V_per_m2": 9.67, "asymmetry": 0.16, "isotope": "17O", "quadrupole_coupling_size_MHz": 5.98, "highest_NQR_line_MHz": 1.79}, "O9": {"Vzz_1e21_V_per_m2": 9.5, "asymmetry": 0.5, "isotope": "17O", "quadrupole_coupling_size_MHz": 5.88, "highest_NQR_line_MHz": 1.69}, "O10": {"Vzz_1e21_V_per_m2": 9.25, "asymmetry": 0.57, "isotope": "17O", "quadrupole_coupling_size_MHz": 5.73, "highest_NQR_line_MHz": 1.63}, "O11": {"Vzz_1e21_V_per_m2": 9.95, "asymmetry": 0.23, "isotope": "17O", "quadrupole_coupling_size_MHz": 6.16, "highest_NQR_line_MHz": 1.83}, "O12": {"Vzz_1e21_V_per_m2": 10.0, "asymmetry": 0.16, "isotope": "17O", "quadrupole_coupling_size_MHz": 6.2, "highest_NQR_line_MHz": 1.85}, "O13": {"Vzz_1e21_V_per_m2": 9.46, "asymmetry": 0.44, "isotope": "17O", "quadrupole_coupling_size_MHz": 5.86, "highest_NQR_line_MHz": 1.7}, "O14": {"Vzz_1e21_V_per_m2": 9.38, "asymmetry": 0.6, "isotope": "17O", "quadrupole_coupling_size_MHz": 5.81, "highest_NQR_line_MHz": 1.64}, "O15": {"Vzz_1e21_V_per_m2": 9.1, "asymmetry": 0.1, "isotope": "17O", "quadrupole_coupling_size_MHz": 5.64, "highest_NQR_line_MHz": 1.69}, "O16": {"Vzz_1e21_V_per_m2": 9.85, "asymmetry": 0.1, "isotope": "17O", "quadrupole_coupling_size_MHz": 6.09, "highest_NQR_line_MHz": 1.82}, "O17": {"Vzz_1e21_V_per_m2": 9.27, "asymmetry": 0.47, "isotope": "17O", "quadrupole_coupling_size_MHz": 5.74, "highest_NQR_line_MHz": 1.66}, "O18": {"Vzz_1e21_V_per_m2": 9.64, "asymmetry": 0.54, "isotope": "17O", "quadrupole_coupling_size_MHz": 5.97, "highest_NQR_line_MHz": 1.7}, "O19": {"Vzz_1e21_V_per_m2": 9.2, "asymmetry": 0.06, "isotope": "17O", "quadrupole_coupling_size_MHz": 5.69, "highest_NQR_line_MHz": 1.71}, "O20": {"Vzz_1e21_V_per_m2": 9.75, "asymmetry": 0.1, "isotope": "17O", "quadrupole_coupling_size_MHz": 6.04, "highest_NQR_line_MHz": 1.81}, "O21": {"Vzz_1e21_V_per_m2": 9.39, "asymmetry": 0.56, "isotope": "17O", "quadrupole_coupling_size_MHz": 5.81, "highest_NQR_line_MHz": 1.65}, "O22": {"Vzz_1e21_V_per_m2": 9.33, "asymmetry": 0.51, "isotope": "17O", "quadrupole_coupling_size_MHz": 5.77, "highest_NQR_line_MHz": 1.66}, "O23": {"Vzz_1e21_V_per_m2": 9.13, "asymmetry": 0.08, "isotope": "17O", "quadrupole_coupling_size_MHz": 5.65, "highest_NQR_line_MHz": 1.69}, "O24": {"Vzz_1e21_V_per_m2": 9.61, "asymmetry": 0.09, "isotope": "17O", "quadrupole_coupling_size_MHz": 5.95, "highest_NQR_line_MHz": 1.78}}}, "ground_state": {"method": "r²SCAN+U", "program": "dft", "energy_above_hull_meV_per_atom": 15, "magnetic_order": "antiferromagnetic"}, "notes_on_the_results": {"notes": ["By Löwdin's projections, Nb's d orbitals hold 2.92 electrons, and dxy + dx²−y² − (dxz + dyz)/2 − dz² is 0.00, with z along the axis of Vzz. These counts move charge from anions to cations, so they compare only between sites with like neighbours, and to about 0.03 electron. A positive imbalance makes Vzz more positive, but uneven p orbitals, which aren't counted, often outweigh it.", "Where the asymmetry is near 1, Vzz's sign and axis say little.", "The remaining notes are on the crystal's structure and ground state.", "The crystal's relaxation began in space group R3 with 36 atoms in the primitive cell, and didn't keep that symmetry.", "The electrons with a U may settle in several states, and this is the lowest that a search found in this cell."]}, "run_times": {"this_property": ["r²SCAN+U single point with electric field gradients (72 atoms, 60 k-points, spin-polarised): 14 min on 16 vCPUs (AMD EPYC).", "r²SCAN+U single point (72 atoms, 60 k-points, spin-polarised): 16 min on 16 vCPUs (AMD EPYC).", "Together these used 8.1 vCPU-hours."]}}